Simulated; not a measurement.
{"formula": "Ba3YbRu2O9", "space_group": "P6_3/mmc", "property": "magnetic ordering temperature, exchange couplings and magnons", "method": {"name": "r²SCAN linear response, with a classical Monte Carlo", "program": "The DFT code and UppASD 6.0.2", "known_error": "Our tests had too few crystals with such spins to give its error, but a weak ferromagnet's temperature can be over ten times too high."}, "notes": ["These values belong to the calculated collinear order, which may well not be the real one, and another order would have others.", "The spins are turned slightly, with all the electrons free to relax, and the energy is mapped on E = −Σ J e·e over pairs of unit vectors, so a positive J favours parallel spins.", "The response is on a k-mesh of 72 points, with 312 empty bands and a smearing of 0.05 eV.", "The Curie–Weiss temperature is much rougher than an ordering temperature, and can have the wrong sign where couplings compete.", "An element's sites are numbered as they come in the structure.", "The remaining notes are on the crystal's structure and ground state.", "r²SCAN binds trivalent Yb too weakly, by about 0.6 eV for each Yb atom beyond its usual error, and divalent YbCl₂ by 0.4, in our tests against measurement. It also puts Yb's filled 4f levels too high, which narrows the gap of a compound of divalent Yb or closes it.", "r²SCAN can give a metal moments that are too large, or that the real one lacks, and can choose the wrong order."], "caution": "Some of these results are doubtful; see the notes after them.", "structure": {"cell": {"a": 5.893, "c": 14.365}, "sites": [["Ba", "2b", 0, 0, 0.25], ["Ba", "4f", "1/3", "2/3", 0.0967], ["Yb", "2a", 0, 0, 0], ["Ru", "4f", "1/3", "2/3", 0.6604], ["O", "6h", 0.5116, 0.0232, 0.25], ["O", "12k", 0.1748, 0.3496, 0.5875]], "relaxed_in": "r²SCAN", "starting_structure": "a measured one from the Crystallography Open Database"}, "values": {"curie_temperature_K": null}, "ground_state": {"method": "r²SCAN", "program": "dft", "energy_above_hull_meV_per_atom": 0, "magnetic_order": "ferrimagnetic", "kind_of_order_is_decided_in_this_method": false}, "notes_on_the_results": {"notes": ["Because of the f moments of Yb, none of the figures below is given as a value.", "An oxide or a halide without a gap is often a false metal, whose couplings can be far from the real crystal's.", "In this calculation it is a metal. Its spins are Yb 0.86 and Ru 2.45 μB, with what they induce around them. The moment on O2 (0.15 μB) counts as induced, and not as a spin. Spin–orbit coupling is left out, and the functional describes the f moments of Yb badly, so what follows may be far from the truth.", "The chief couplings in meV, each with the first atom's number of such neighbours and how their spins lie: Ru–Ru +34.4 (0.5 at 2.58 Å, parallel), +15.9 (0.5 at 2.58 Å, parallel), −8.0 (1.5 at 5.73 Å, opposed), −3.0 (1.5 at 5.73 Å, opposed), −1.7 (1.5 at 5.89 Å, parallel), −1.1 (3 at 5.89 Å, parallel), −0.4 (1.5 at 5.89 Å, parallel), −2.5 to +0.5 (6 at 7.95 Å, opposed); Yb–Ru +1.8 to +6.1 (6 at 4.11 Å, half opposed), −2.7 to −1.9 (6 at 5.95 Å, half opposed).", "All of one atom's couplings add up to: Yb +5.66, Ru +43.3 meV. In such a sum each counts as positive where it favours this order. The model fades them out between 7 and 14 Å, and each sum is of the faded ones, though the chief couplings are given whole. Pairs that the crystal's symmetry relates have different couplings in this order, which no Heisenberg model on a rigid lattice would give. One cause may be that the order strains the cell, so that the pairs' lengths differ from those listed by up to 0.02 Å. The couplings are therefore averaged, and then add up to: Yb −1.05, Ru +39.9 meV. In the model, parallel spins lie 9.5 meV per spin above this order, with the structure held.", "Cooled in UppASD, the model ends in a spiral or canted state, 1.4 meV per spin below this order. That gain is 9.5% of the cooled state's energy. In that state the Yb–Ru pairs at 4.11 Å that are opposed in this order have a mean cosine of +0.22, and the Yb–Ru pairs at 4.11 Å that are parallel in this order have a mean cosine of +0.22. That is for the averaged couplings. With those that were calculated, a small turn lowers this order's energy.", "In a classical Monte Carlo (UppASD) the cooled state orders at 56 K, against 154 K in mean field. That state isn't the collinear order that was calculated. Couplings from small turns may not hold so far from the calculated order, so they suggest only that turning some spins would lower it. Pairs with the small moments of Yb carry 41% of the couplings. Such moments change their size as they turn, which the model leaves out, so the temperatures are rough. The Curie–Weiss temperature is +13 K. In a ferrimagnet the Curie–Weiss temperature describes only the susceptibility far above the transition, and says little about the transition itself.", "The remaining notes are on the crystal's structure and ground state.", "The magnetic order is undecided, since the lowest states are too close to rank with confidence.", "With an open 4f shell on Yb, the crystal may really have a gap: in our tests r²SCAN left none in NaYbS₂, to which HSE06 gave 2.2 eV.", "The ground state leaves out spin–orbit coupling, which is strong on Ru, and can change or remove the moments, and with them the order and any gap.", "A further run with spin–orbit coupling ended with markedly other moments than the ground state's, which may or may not be the coupling's doing."]}, "run_times": {"this_property": ["r²SCAN single point (30 atoms, 50 k-points, spin-polarised, light settings): 5.5 min on 16 vCPUs (AMD EPYC).", "r²SCAN single point with exchange couplings (30 atoms, 72 k-points, spin-polarised): 11 min on 32 vCPUs (AMD EPYC).", "UppASD, classical Heisenberg Monte Carlo temperature scan with the model's ground state (6 spins and 480 couplings per cell, supercells of some thousands of spins): 37 s on 16 vCPUs (AMD EPYC).", "Together these used 7.8 vCPU-hours."]}}